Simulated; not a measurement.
{"formula": "BaNi2As4", "space_group": "Fddd", "property": "plasma frequency and Fermi velocity", "method": {"name": "r²SCAN", "program": "The DFT code and BoltzTraP2 26.3.1", "known_error": "In our tests on 28 metals, its plasma frequencies missed the measured ones by 13% in the median and were mostly too high, most of all in the magnets Fe and FeSn, at 1.7 and 2.6 times the measured."}, "notes": ["BoltzTraP2 interpolated the bands from 903 irreducible k-points. The sums over the Fermi surface are at 300 K, without spin–orbit coupling. The plasma frequency is Drude's, unscreened. All electrons are taken to have one mean free path λ, which isn't calculated. Correlations that make electrons heavier are left out."], "values": {"plasma_frequency_eV": 2.54, "rms_fermi_velocity_1e5_m_per_s": 3.43, "resistivity_times_mean_free_path_1e-16_ohm_m2": 28.4, "lowest_plasma_frequency_eV": 2.32, "highest_plasma_frequency_eV": 2.73, "resistivity_times_mean_free_path_along_best_axis_1e-16_ohm_m2": 24.1, "resistivity_times_mean_free_path_along_worst_axis_1e-16_ohm_m2": 33.9}, "structure": {"origin_choice": 2, "cell": {"a": 5.662, "b": 10.248, "c": 20.152}, "sites": [["Ba", "8a", 0.125, 0.125, 0.125], ["Ni", "16g", 0.125, 0.125, 0.5043], ["As", "32h", 0.0705, 0.3143, 0.564]], "relaxed_in": "r²SCAN", "starting_structure": "a calculated one, made by putting other elements into a structure from the Materials Project or the Crystallography Open Database and relaxing it with the learned potential PET-OMat"}, "ground_state": {"method": "r²SCAN", "program": "dft", "energy_above_hull_meV_per_atom": 36, "magnetic_order": "none"}, "notes_on_the_results": {"notes": ["The plasma frequency is 2.73 eV along b, 2.55 along a and 2.32 along c, with a root mean square of 2.54. On their own k-mesh, these sums have 0.44 states per eV and atom at the Fermi level.", "The resistivity times λ is 24.1 × 10⁻¹⁶ Ω m² along b, 29.0 along a and 33.9 along c, with a harmonic mean of 28.4."]}, "run_times": {"this_property": ["r²SCAN single point with band energies, 7 runs (14 atoms, 160 k-points): from 15 s (bands at 65 k-points) to 53 s (bands at 903 k-points) on 16 vCPUs (AMD EPYC), summing to 4.0 min.", "BoltzTraP2, band interpolation and Boltzmann transport, 4 runs (14 atoms, 7 bands): from 3 s (147 irreducible k-points) to 5 s (903 irreducible k-points) on 4 vCPUs (Intel Xeon), summing to 16 s.", "Together these used 65 vCPU-minutes."]}}